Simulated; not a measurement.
{"subject": "Diffusion of one Si adatom on Au(111)", "series": ["Adatoms on Au(111), in which the adatom changes", "Si adatoms on metals' close-packed faces, in which the substrate's metal changes"], "substrate": "The cell has Au₆₄ and one adatom, in 11.60 × 11.60 Å at 60°, and is 22.6 Å high. It was cut from the fcc crystal (a = 4.101 Å in r²SCAN+rVV10), with close-packed rows along x, and its lowest 32 atoms are held. The clean slab was relaxed in each semilocal method, also from one random shake, which found nothing lower by over 0.02 eV. No other reconstruction was tried, whatever the real face does.", "method": {"r²SCAN+rVV10": "Plane-wave PAW in the DFT code, with a cutoff of 450 eV (the middle of a smooth one), 3 × 3 k-points centred on Γ, Gaussian smearing of 0.15 eV extrapolated to zero, and a dipole correction. Sites and saddles were run without spin, unless a test of each found a lower magnetic state. Each site and saddle is converged to 0.03 eV/Å on DFT's own forces, and each saddle's DFT curvature along its path is negative or nearly zero, unless a doubt says otherwise. Forces had an SCF tolerance of 1e-6 eV an atom, which is looser than the default. Each energy had the default, and the program's search for lower electronic states.", "PBEsol": "Converged in the same way at its own lattice constant (-0.4%), with a cutoff of 420 eV. Its points began at r²SCAN+rVV10's, and it had no search of its own for other sites or paths.", "RPBE": "Converged in the same way at its own lattice constant (+2.4%), with a cutoff of 420 eV. It had a search of its own, from r²SCAN+rVV10's paths.", "search": "The learned potential PET-MAD-S v1.6.0, corrected to this case's 31 r²SCAN+rVV10 points, proposed the structures. From 6 unlike places it found 2 sites and traced 2 paths between sites, and 4 exchanges with one surface atom, of which DFT followed the lowest if it came within about 0.6 eV of the hops. Every energy here is DFT's, but which sites a saddle joins, and the stability of each point in other directions, rest on that corrected potential.", "left_out": "The energies have no zero-point or thermal part, and no spin–orbit coupling. The cell is neutral, and the surface has no defects but those named."}, "known_errors": ["Against 87 measured barriers on flat faces, mostly of metals, r²SCAN+rVV10's median error is 26% (0.08 eV), more often too high than too low, which misses our mark of 20%. Between cases that share an adatom or a substrate and differ by over 0.1 eV, it has the right order in 169 of 186 pairs, with a mean error of 47% of the mean difference. The measurements have errors too, and those of different laboratories sometimes differ severalfold. On the 67 that all three have, the median errors are 25% in r²SCAN+rVV10, 26% in PBEsol and 19% in RPBE.", "Against 26 measured adsorption energies of metal atoms, nearly all on metals, r²SCAN+rVV10's median error is 26% (0.53 eV; always guessing the measured median gives 15%), and it binds too strongly in 21. That misses our mark of 10%.", "A harder search from other starts, begun on another potential, was made for 24 random cases of this sort. It changed none of 31 barriers by over 0.03 eV, and 2 more had a value in only one of the searches. Rearranged structures are only met by chance, and it met one over 0.1 eV below the usual search's lowest in 1 of those cases. In one its lowest site was 1.6 eV (20%) higher.", "In 15 random cases on flat metals, two more layers with a finer k-mesh and more vacuum changed barriers by a mean of 0.01 eV (2% of their mean size) and at most 0.03 eV, and adsorption energies by a mean of 0.04 eV (1% or less of their mean size) and at most 0.14 eV. In 1 case the larger cell gave no barrier. In one more the two cells' lowest sites were unlike structures, 2.8 eV apart.", "In 11 random cases on flat metals, a wider cell changed barriers by a mean of 0.01 eV (3% of their mean size) and at most 0.07 eV, and adsorption energies by a mean of 0.04 eV (1% of their mean size) and at most 0.11 eV. In one more the two cells' lowest sites were unlike structures, 1.1 eV apart."], "meanings": "An adsorption energy is from the clean slab and the free atom, and is negative where the atom binds. A barrier for hopping is the highest saddle on the lowest route that was found from the adatom's lowest site to a copy of it, less that site's energy. A structure counts as rearranged, and not as a site, if an atom of the slab has left its place, or if the adatom lies over 2 Å below where it would touch the slab from above (by covalent radii). In an exchange the adatom takes a surface atom's place, and that atom becomes the adatom. Its barrier also counts from the lowest site.", "doubts": ["Some of these results are doubtful; see the notes after them."], "energies_eV": {"barrier for hopping, in the easiest direction": {"r²SCAN+rVV10": 0.206, "PBEsol": 0.193, "RPBE": 0.16}, "barrier for exchange with a surface atom": {"RPBE": 0.154}, "adsorption energy": {"r²SCAN+rVV10": -4.336, "PBEsol": -4.632, "RPBE": -3.75}}, "not_found": ["The barrier for exchange with a surface atom isn't given in r²SCAN+rVV10 and PBEsol, as r²SCAN+rVV10's lowest route ends halfway, with the two atoms sharing one place, and the rest of the way may be far higher. That route's top lies 0.39 and 0.40 eV above the site.", "The energy after an exchange from the adatom's lowest site isn't given in r²SCAN+rVV10, as that exchange was followed only halfway."], "agreement_between_methods": ["The barrier for hopping spans 0.046 eV among these 3 methods, or 25% of their mean size.", "The adsorption energy spans 0.882 eV among these 3 methods, or 21% of their mean size.", "They agree on the sign of each energy that more than one of them gives."], "rates_per_second": {"about": "At 25, 100, 250 and 400 °C, for crossing one copy of that saddle from the site that its barrier counts from, by transition-state theory with no tunnelling or recrossing. Every method takes r²SCAN+rVV10's prefactors, which treat the adatom alone, on a held slab, as a quantum harmonic oscillator. The prefactors haven't been checked against measurements, and an error of 0.1 eV in a barrier changes a rate 49-fold at 25 °C and 5.6-fold at 400 °C.", "hopping, in the easiest direction": {"prefactor": "5.4e12, 5.4e12, 5.4e12, 5.3e12 (from vibrations of 6.8, 6.8 and 8.3 THz at the site, and 8.3 and 8.7 THz across the saddle)", "note": "The barrier is under 3 kT from 400 °C in RPBE. The motion is then no longer by separate hops, and the rate is only a scale.", "r²SCAN+rVV10": "1.8e9, 8.9e9, 5.5e10, 1.5e11", "PBEsol": "3.0e9, 1.3e10, 7.4e10, 1.9e11", "RPBE": "1.1e10, 3.7e10, 1.5e11, 3.4e11", "fastest_over_slowest": "6, 4.2, 2.8, 2.2"}, "exchange with a surface atom": {"prefactor": "5.4e12, 5.4e12, 5.4e12, 5.3e12 (assumed to be that for hopping in the easiest direction, so these rates may be tenfold off or more)", "note": "The barrier is under 3 kT from 400 °C in RPBE. The motion is then no longer by separate hops, and the rate is only a scale.", "RPBE": "1.4e10, 4.5e10, 1.8e11, 3.8e11"}}, "routes_in_r²SCAN+rVV10": {"barrier for hopping, in the easiest direction": "Routes of this height span the whole plane. On the corrected potential one of them has 2 moves, of 1.7 and 1.7 Å, and advances by (1.4, 2.5) Å."}, "sites_and_saddles_in_r²SCAN+rVV10": {"lowest site": {"place": "an fcc hollow (above no atom of the second layer)", "nearest_neighbours_A": "3 Au at 2.38", "height_over_the_clean_slab's_outermost_atom_A": 1.62, "most_displaced_atom_of_the_slab": "Au, by 0.20 Å", "adatom's_Bader_charge_e": 1.0, "adatom's_Hirshfeld_moment_muB": 0.0, "change_in_the_work_function_eV": -0.01, "atoms_around_the_adatom_A": "Si 0.00 0.00 0.00; Au 0.00 1.84 -1.51; Au 1.59 -0.92 -1.51; Au -1.59 -0.92 -1.51; Au -2.91 1.68 -1.62; Au 2.91 1.68 -1.62; Au 0.00 -3.36 -1.62"}, "saddle of the hop": {"energy_over_the_lowest_site_eV": 0.206, "place": "a bridge", "nearest_neighbours_A": "2 Au at 2.34, 1 Au at 2.64", "height_over_the_clean_slab's_outermost_atom_A": 1.61, "most_displaced_atom_of_the_slab": "Au, by 0.29 Å", "adatom's_Bader_charge_e": 0.94, "adatom's_Hirshfeld_moment_muB": 0.0, "change_in_the_work_function_eV": -0.02, "adatom's_rough_share_of_the_motion_along_the_path": 0.79, "atoms_around_the_adatom_A": "Si 0.00 0.00 0.00; Au -0.75 -1.57 -1.57; Au 0.98 1.43 -1.57; Au -1.94 1.12 -1.40; Au 2.16 -1.25 -1.47; Au -0.60 0.34 -3.94; Au -0.63 3.77 -1.61; Au -3.58 -1.34 -1.61"}, "saddle of the exchange, whose barrier isn't given": {"energy_over_the_lowest_site_eV": 0.387, "nearest_neighbours_A": "1 Au at 2.24, 2 Au at 2.31", "height_over_the_clean_slab's_outermost_atom_A": 0.73, "most_displaced_atom_of_the_slab": "Au, by 1.66 Å, with its neighbours 1 Si at 2.24, 1 Au at 2.66, 1 Au at 2.67 Å", "adatom's_Bader_charge_e": 1.5, "adatom's_Hirshfeld_moment_muB": 0.0, "change_in_the_work_function_eV": -0.09, "adatom's_rough_share_of_the_motion_along_the_path": 0.81, "atoms_around_the_adatom_A": "Si 0.00 0.00 0.00; Au -0.01 -2.15 0.65; Au -1.68 1.45 -0.64; Au 1.70 1.43 -0.64; Au 0.01 0.37 -2.86; Au -2.86 -1.22 -0.73; Au 2.91 -1.22 -0.74; Au 0.02 3.84 -0.74; Au -1.40 -2.05 -3.08; Au 1.44 -2.05 -3.08; Au 1.54 -3.79 -0.78; Au -1.51 -3.81 -0.79"}, "halfway structure of the exchange": {"energy_over_the_lowest_site_eV": 0.108, "nearest_neighbours_A": "1 Au at 2.29, 1 Au at 2.36, 1 Au at 2.43, 1 Au at 2.47, 1 Au at 2.58", "height_over_the_clean_slab's_outermost_atom_A": -0.28, "most_displaced_atom_of_the_slab": "Au, by 1.44 Å, with its neighbours 1 Si at 2.29, 1 Au at 2.66, 1 Au at 2.77 Å", "adatom's_Bader_charge_e": 1.41, "adatom's_Hirshfeld_moment_muB": 0.0, "change_in_the_work_function_eV": -0.12, "atoms_around_the_adatom_A": "Si 0.00 0.00 0.00; Au 0.38 1.66 1.53; Au -1.40 -1.82 0.54; Au 1.71 -1.69 0.35; Au -1.25 0.13 -2.12; Au 1.61 0.14 -2.00; Au -2.58 0.90 0.30; Au 0.18 -2.45 -2.10; Au 3.11 0.96 0.34; Au 0.20 2.65 -2.07; Au -1.27 3.53 0.32; Au 1.72 3.57 0.24; Au -2.69 -2.40 -2.09; Au 0.21 -4.17 0.31"}, "other site 1": {"energy_over_the_lowest_site_eV": 0.113, "place": "an hcp hollow (above an atom of the second layer)", "nearest_neighbours_A": "3 Au at 2.38", "height_over_the_clean_slab's_outermost_atom_A": 1.64, "most_displaced_atom_of_the_slab": "Au, by 0.21 Å", "adatom's_Bader_charge_e": 1.02, "adatom's_Hirshfeld_moment_muB": 0.0, "change_in_the_work_function_eV": -0.02, "atoms_around_the_adatom_A": "Si 0.00 0.00 0.00; Au -1.59 0.92 -1.52; Au 0.00 -1.84 -1.51; Au 1.59 0.92 -1.51; Au 0.00 3.37 -1.63; Au -2.91 -1.69 -1.63; Au 2.92 -1.68 -1.63; Au 0.00 0.00 -3.94"}}, "in_the_other_searches": {"RPBE": {"lowest site": {"place": "an fcc hollow (above no atom of the second layer)", "nearest_neighbours_A": "3 Au at 2.41", "size_of_the_adatom's_moment_muB": 0.0}, "saddle of the easiest hop": {"place": "a bridge", "nearest_neighbours_A": "2 Au at 2.38, 1 Au at 2.61", "size_of_the_adatom's_moment_muB": 0.0}}}, "clean_surface": {"work_function_eV": {"r²SCAN+rVV10": 5.18, "PBEsol": 5.23, "RPBE": 4.95}, "top_layer's_d_band_centre_from_the_Fermi_level_eV": {"r²SCAN+rVV10": {"Au": -3.71}}}, "free_atom": {"moment_muB": {"r²SCAN+rVV10": 2.0, "PBEsol": 2.0, "RPBE": 2.0}}, "notes_on_the_results": {"doubts": ["The search met a structure in which the atom has gone beneath the surface, or displaced or reacted with its atoms, and which is 0.16 eV lower in RPBE. So any barriers are those of a metastable adatom, and the barrier to that structure, which wasn't calculated, may be lower."]}, "run_times": ["r²SCAN+rVV10 relaxation of a bulk metal in the DFT code (1 atoms): 8 s on 8 vCPUs (AMD EPYC).", "r²SCAN+rVV10 relaxation of a clean slab (64 atoms): 400 s on 16 vCPUs (AMD EPYC).", "search for sites and paths on the learned potential PET-MAD-S v1.6.0 (65 atoms): 146 s on 8 vCPUs (AMD EPYC).", "r²SCAN+rVV10 single points that steer the search in the DFT code, 2 runs (65 atoms): 189 to 213 s each on 16 vCPUs (AMD EPYC).", "search for sites and paths on the learned potential PET-MAD-S v1.6.0, corrected to the DFT points so far, 16 runs (65 atoms): 113 to 333 s each on 8 vCPUs (AMD EPYC, Intel Xeon).", "r²SCAN+rVV10 points that settle a minimum, and its search for lower states, in the DFT code, 3 runs (65 atoms): 467 to 546 s each on 16 vCPUs (AMD EPYC).", "r²SCAN+rVV10 points that settle a saddle, and its search for lower states, in the DFT code, 2 runs (65 atoms): 486 to 514 s each on 16 vCPUs (AMD EPYC).", "r²SCAN+rVV10 single point of a clean slab, with the search for lower states, in the DFT code (64 atoms): 299 s on 16 vCPUs (AMD EPYC).", "r²SCAN+rVV10 states of a free atom in the DFT code (1 atoms): 172 s on 8 vCPUs (AMD EPYC).", "r²SCAN+rVV10 single points for the adatom's vibrations in the DFT code, 2 runs (65 atoms): 397 to 416 s each on 16 vCPUs (AMD EPYC 9755).", "PBEsol relaxation of a bulk metal in the DFT code (1 atoms): 7 s on 8 vCPUs (AMD EPYC).", "PBEsol relaxation of a clean slab, 2 runs (64 atoms): 18 to 185 s each on 16 vCPUs (AMD EPYC).", "PBEsol single point of a clean slab, with the search for lower states, in the DFT code (64 atoms): 193 s on 16 vCPUs (AMD EPYC).", "PBEsol states of a free atom in the DFT code (1 atoms): 39 s on 8 vCPUs (AMD EPYC).", "PBEsol points that settle a minimum, and its search for lower states, in the DFT code, 2 runs (65 atoms): 257 to 279 s each on 16 vCPUs (AMD EPYC).", "PBEsol points that settle a saddle, and its search for lower states, in the DFT code, 2 runs (65 atoms): 317 to 532 s each on 16 vCPUs (AMD EPYC, Intel Xeon).", "RPBE relaxation of a bulk metal in the DFT code (1 atoms): 7 s on 8 vCPUs (AMD EPYC).", "RPBE relaxation of a clean slab, 2 runs (64 atoms): 19 to 195 s each on 16 vCPUs (AMD EPYC).", "RPBE single point of a clean slab, with the search for lower states, in the DFT code (64 atoms): 187 s on 16 vCPUs (AMD EPYC).", "RPBE states of a free atom in the DFT code (1 atoms): 31 s on 8 vCPUs (AMD EPYC).", "RPBE points that settle a minimum, and its search for lower states, in the DFT code, 2 runs (65 atoms): 643 to 897 s each on 16 vCPUs (Intel Xeon).", "RPBE points that settle a saddle, and its search for lower states, in the DFT code, 2 runs (65 atoms): 374 to 798 s each on 16 vCPUs (AMD EPYC, Intel Xeon).", "RPBE single points that steer the search in the DFT code, 6 runs (65 atoms): 8 to 16 s each on one H100.", "RPBE points that settle a minimum, and its search for lower states, in the DFT code, 4 runs (65 atoms): 33 to 42 s each on one H100.", "RPBE points that settle a saddle, and its search for lower states, in the DFT code, 4 runs (65 atoms): 29 to 51 s each on one H100.", "r²SCAN+rVV10 points that settle a minimum, and its search for lower states, in the DFT code (65 atoms): 63 s on one H100.", "r²SCAN+rVV10 single points that steer the search in the DFT code (65 atoms): 15 s on one H100.", "r²SCAN+rVV10 points that settle a saddle, and its search for lower states, in the DFT code, 2 runs (65 atoms): 50 to 68 s each on one H100.", "PBEsol points that settle a saddle, and its search for lower states, in the DFT code (65 atoms): 36 s on one H100."]}